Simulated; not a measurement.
{"formula": "Sc2ZrZn3", "space_group": "P-3m1", "property": "magnetic ordering temperature, exchange couplings and magnons", "method": {"name": "r²SCAN linear response, with a classical Monte Carlo", "program": "The DFT code and UppASD 6.0.2"}, "notes": ["The spins are turned slightly, with all the electrons free to relax, and the energy is mapped on E = −Σ J e·e over pairs of unit vectors, so a positive J favours parallel spins.", "The model leaves out anisotropy, which can hold a collinear order against a small gain.", "The Curie–Weiss temperature is much rougher than an ordering temperature, and can have the wrong sign where couplings compete.", "A coupling's neighbours are the number of such pairs that an atom of its first site has, on average."], "caution": "Some of these results are doubtful; see the notes after them.", "structure": {"cell": {"a": 4.701, "c": 5.779}, "sites": [["Sc", "2d", "1/3", "2/3", 0.334], ["Zr", "1a", 0, 0, 0], ["Zn", "1b", 0, 0, 0.5], ["Zn", "2d", "1/3", "2/3", 0.8316]], "relaxed_in": "r²SCAN", "starting_structure": "a calculated one from the Alexandria database"}, "values": {"neel_temperature_K": null, "mean_field_temperature_K": null, "curie_weiss_temperature_K": -107, "model_keeps_the_order": false, "magnon_bandwidth_meV": null, "mean_spins_with_what_they_induce_μB": {"Zr": 0.76}, "chief_couplings": [{"pair": "Zr–Zr", "distance_Å": 4.7, "neighbours": 2, "spins": "parallel", "J_meV": -8.4}, {"pair": "Zr–Zr", "distance_Å": 4.7, "neighbours": 4, "spins": "opposed", "J_meV": -3.5}, {"pair": "Zr–Zr", "distance_Å": 5.78, "neighbours": 2, "spins": "opposed", "J_meV": -10.1}, {"pair": "Zr–Zr", "distance_Å": 7.45, "neighbours": 4, "spins": "opposed", "J_meV": 3.3}, {"pair": "Zr–Zr", "distance_Å": 7.45, "neighbours": 4, "spins": "parallel", "J_meV": 2.0}, {"pair": "Zr–Zr", "distance_Å": 7.45, "neighbours": 4, "spins": "parallel", "J_meV": 0.8}, {"pair": "Zr–Zr", "distance_Å": 8.14, "neighbours": 2, "spins": "parallel", "J_meV": -2.9}, {"pair": "Zr–Zr", "distance_Å": 8.14, "neighbours": 4, "spins": "opposed", "J_meV": 0.6}, {"pair": "Zr–Zr", "distance_Å": 9.4, "neighbours": 4, "spins": "parallel", "J_meV": 1.6}, {"pair": "Zr–Zr", "distance_Å": 9.4, "neighbours": 2, "spins": "parallel", "J_meV": 0.8}, {"pair": "Zr–Zr", "distance_Å": 9.98, "neighbours": 4, "spins": "opposed", "J_meV": 1.5}, {"pair": "Zr–Zr", "distance_Å": 9.98, "neighbours": 4, "spins": "parallel", "J_meV": -1.1}, {"pair": "Zr–Zr", "distance_Å": 9.98, "neighbours": 4, "spins": "parallel", "J_meV": 0.4}]}, "ground_state": {"method": "r²SCAN", "program": "dft", "energy_above_hull_meV_per_atom": 17, "magnetic_order": "antiferromagnetic"}, "notes_on_the_results": {"notes": ["The state that began with all its spins parallel has lost its moments, and lies 11 meV per spin above this order in r²SCAN, which is far less than parallel spins do in the model. So its spins don't follow the model, and none of these values can be relied on.", "In this calculation it is a metal.", "All of one atom's couplings add up to: Zr +12.2 meV. In such a sum each counts as positive where it favours this order. The model fades them out between 12 and 24 Å, and each sum is of the faded ones, though the chief couplings are given whole. Couplings that aren't listed change these sums markedly. Pairs that the crystal's symmetry relates have different couplings in this order, which no Heisenberg model on a rigid lattice would give. One cause may be that the order strains the cell, so that the pairs' lengths differ from those listed by up to 0.04 Å. The couplings are therefore averaged, and then add up to: Zr +66.4 meV. In the model, parallel spins lie 47 meV per spin above this order, with the structure held.", "In the model this order is stable against every small turn, so no spiral, canting or other order lies lower. That is for the averaged couplings. With those that were calculated, a small turn lowers this order's energy markedly, so a canted state or another order may lie lower.", "In a classical Monte Carlo (UppASD) it orders at 206 K, against 257 K in mean field. Moments this small change their size as they turn, which the model leaves out, so the temperatures may be wrong by a factor of two or more.", "Magnons, by UppASD's linear spin-wave theory without anisotropy: their band is 234 meV wide, and long waves travel at 140 km/s in the fastest direction. The long waves' speed in the slowest direction couldn't be settled. But the long waves depend too much on distant couplings for that to be given as a value. The higher magnons would be broadened by the electrons' spin flips. The model holds these small moments at a fixed size, so its magnons may be far off.", "Since the couplings that were calculated leave this order far from stable, neither its ordering temperatures nor its magnons count as values.", "The response is on a k-mesh of 450 points, with a smearing of 0.1 eV.", "A metal's distant couplings converge slowly. In our test on 142 metals of up to 16 atoms, by the force theorem, a k-mesh 1.5 times as fine, with the couplings faded out by 36 Å, changed the mean-field temperature by a median 1%. It changed those stiffnesses and magnon speeds that we would give as values by a median 3%, and one in ten by over 14%, and it reversed the order's stability against small turns in 9 of the metals.", "The remaining notes are on the crystal's structure and ground state.", "Another structure of this formula, one from Alexandria in space group P4/mmm, lies 10 meV per atom below the crystal.", "DFT often gives a metal weak moments that the real one lacks, so this one's may not be real.", "In its magnetic order, a distortion strains the crystal by up to 0.4%, which is averaged out in the structure that is given."]}, "run_times": {"this_property": ["r²SCAN single point (12 atoms, 72 k-points, spin-polarised, light settings): 20 s on 4 vCPUs (Intel Xeon).", "r²SCAN single point with exchange couplings (12 atoms, 450 k-points, spin-polarised): 8.9 min on 16 vCPUs (Intel Xeon).", "UppASD, classical Heisenberg Monte Carlo temperature scan with the model's ground state and spin waves (2 spins and 506 couplings per cell, supercells of some thousands of spins): 3.9 min on 2 vCPUs (AMD EPYC).", "Together these used 2.5 vCPU-hours."]}}